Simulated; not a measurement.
{"formula": "HgZn2S3", "space_group": "Fdd2", "property": "point defect", "of": {"defect": "Zn on Hg's site"}, "method": {"name": "HSE06 supercell at one k-point, with the atoms held where r²SCAN left them after a search in PBEsol, and corrected for its size", "program": "VASP 6.6.1, with our DFT code for the band gap and the permittivities, and pydefect 0.10.1 for the correction"}, "notes": ["Charges from +2 to −2 were calculated, in a supercell of 72 atoms whose images lie 11.1 Å apart. There, at one mean-value k-point, away from Γ, VASP relaxed 17 defect structures with PBEsol, and then, with r²SCAN, the best at each charge that the defect held. A relaxation stops, often at its first step in the second functional, once it is predicted to gain under 4 meV more in the first or 8 meV in the second, and that gain is counted. One that runs out of steps may have up to 50 meV left. The size correction (after Kumagai and Oba) uses a static permittivity of 11.5 to 12.2 by axis.", "VASP then ran HSE06 on one of the defect's structures and on the perfect cell, with the atoms held. Those are the states that were stable in r²SCAN or might become so, and the hybrid hasn't tested any other charge. The valence-band top is the perfect cell's highest level, moved by r²SCAN's step from its k-point to the true top, and the gap of 2.1 eV is HSE06's by our DFT code. These values leave out spin–orbit coupling, which hardly changes the ground state's gap.", "An electron that might trap itself beside it wasn't sought. Only the nearest neighbours are listed, so longer bonds may be left out.", "The remaining notes are on the crystal's structure and ground state.", "The gap in r²SCAN is typically 20 to 30% too narrow, by our tests."], "structure": {"cell": {"a": 7.88, "b": 23.652, "c": 11.056}, "sites": [["Hg", "16b", 0.0033, 0.1707, 0], ["Zn", "8a", 0, 0, 0.4993], ["Zn", "8a", 0, 0, 0.9994], ["Zn", "16b", 0.0003, 0.165, 0.4996], ["S", "16b", 0.0012, 0.2584, 0.1338], ["S", "16b", 0.0161, 0.4207, 0.6224], ["S", "16b", 0.0174, 0.0824, 0.617]], "relaxed_in": "r²SCAN", "starting_structure": "a calculated one from the Alexandria database"}, "values": {"host_band_gap_eV": 2.11, "stable_charges": [0], "transition_levels": []}, "ground_state": {"method": "r²SCAN", "program": "our DFT code", "energy_above_hull_meV_per_atom": 21, "magnetic_order": "none"}, "notes_on_the_results": {"notes": ["The defect is neutral at every Fermi level, with no level found in the gap. No positive state was found to be stable in the gap. No negative state was found to be stable in the gap.", "Counting from the valence-band top, the study from r²SCAN's energies, in the same gap, has no level in the gap.", "At a charge of 0, it has 4 S at 2.37 Å, where Hg had 4 S at 2.55 Å."], "on_the_method": {"known_error": "This sort of defect wasn't checked systematically, but donors' levels deeper than 0.1 eV were 0.3 eV from measured ones on average, and anion vacancies' 0.5 eV."}}, "run_times": {"this_property": ["Our DFT code, r²SCAN single point (24 atoms, 25 k-points): 24 s on 4 vCPUs (AMD EPYC).", "Our DFT code, HSE06 single point (24 atoms, 32 k-points): 2.3 min on 32 vCPUs (AMD EPYC).", "Our DFT code, r²SCAN single point with band energies (24 atoms, 48 k-points, bands at 4 k-points): 37 s on 4 vCPUs (AMD EPYC).", "Our DFT code, r²SCAN DFPT Γ-point phonons, permittivity and Born charges with their ground state (24 atoms, 48 k-points, further k-points of its own for the field's response): 6.1 min on 16 vCPUs (AMD EPYC).", "pydefect, finite-size charge corrections, 15 runs: 2 to 4 s each on 4 vCPUs, summing to 32 s.", "Its runs, timed or not, include those on the perfect crystal, and the semilocal search for the defect's structures."]}}